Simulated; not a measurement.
{"reaction": "ZnMe(NEtMe) → ZnHMe + MeN=CHMe", "what": "β-Hydride elimination from NEtMe in (ethylmethylamido)(methyl)zinc, in the gas", "ligands": {"Me": "methyl", "NEtMe": "ethylmethylamido"}, "about": "Each species is calculated as one uncharged molecule in vacuum, in its lowest form found, whatever its form in a real solid, liquid or vapour. Molecules are chosen to fill series, and some have never been made.", "series": ["β-Hydride elimination from X in ZnMeX, in the gas", "β-Hydride elimination from NEtMe in Zn(NEtMe)Z, in the gas"], "method": {"program": "The DFT code, in Gaussian basis sets, with all electrons and scalar relativity (X2C).", "structures": "Shapes, conformers and spins were searched with the learned potential OrbMol-v2. The lowest few of each spin were then relaxed in PBE0-D3(BJ), which also gave the harmonic vibrations. That used x2c-TZVPPall on C and H, and the energies' basis on other atoms.", "energies": "Single points on those structures, each with a search for lower electronic states, in x2c-TZVPPall (quadruple zeta from K on) with added diffuse functions, and with no counterpoise correction. Open shells are unrestricted, and so is a singlet where that lowers it. Each species has the spin that is lowest in ωB97M-V, which is the main method. ωB97M(2) is a double hybrid.", "CCSD(T)": "On restricted Hartree–Fock orbitals, in x2c-TZVPPall, plus MP2's change on going to x2c-QZVPPall with added diffuse functions. Hf to Hg instead have cc-pwCVTZ-PP and cc-pwCVQZ-PP, with core potentials. The valence is correlated, with any shells just under it, and the rest is frozen. It isn't extrapolated to a complete basis.", "thermal_terms": "An ideal gas at 1 bar, of rigid rotors with PBE0-D3(BJ)'s unscaled harmonic vibrations. The entropy of modes under about 100 cm⁻¹ is damped by Grimme's formula. Only one conformer counts, so entropies and free energies of floppy molecules are rough. All the methods share these terms, and the spin–orbit shift.", "charges_and_bond_orders": "Intrinsic charges and spin populations come from the DFT code's own form of intrinsic atomic orbitals, and bond orders are Wiberg–Mayer indices in similar orbitals.", "spin_orbit_coupling": "Only degenerate radicals' first-order lowering is counted, from their PBE0 orbitals, or for a free atom from the DFT code's built-in PBE atom."}, "check_against_measurements": "This kind of step is unchecked, as the check had no such case. On 16 measured enthalpies of reductive elimination (of H2, CH4, SiH4 or a halogen, mostly from groups 13 and 14), ωB97M-V is off by a mean of 11 kJ/mol (3.7%), and passes the marks that were set beforehand.", "check_of_the_search": "Of 139 random reactions that were searched again, with 2.5 times the effort and other random starts, 0 of 263 species and 2 of 32 saddles came out over 4 kJ/mol lower. The largest fall in a barrier was 41 kJ/mol (13%). The reaction enthalpies moved by a mean of 0.1 kJ/mol (0.04%). That leaves out 1 whose repeat hadn't ended.", "products_less_reactants": {"enthalpy_at_298_K_kJ_per_mol": {"ωB97M-V": 85.5, "PBE0-D3(BJ)": 95.9, "r²SCAN-D4": 91.9, "ωB97M(2)": 93.3, "CCSD(T)": 98.0}, "agreement": "The 5 values agree on its sign. They span 13 kJ/mol, or 15% of ωB97M-V's.", "its_parts_kJ_per_mol": {"ωB97M-V electronic energy": 103.8, "spin–orbit shift": 0.0, "PBE0-D3(BJ) zero-point energy": -18.8, "heating to 298 K": 0.4}, "PBE0-D3(BJ)_entropy_at_298_K_J_per_mol_K": 142, "ωB97M-V_Gibbs_energy_at_1_bar_kJ_per_mol": {"298 K": 43, "500 K": 11, "700 K": -21}, "D3(BJ)_dispersion's_part_of_PBE0's_value_kJ_per_mol": 10.2}, "barrier": {"path": "One step, in the reactant's spin, in which a hydrogen moves from the ligand's β carbon to the centre, through a four-membered ring. No other mechanism was searched, and one may be faster.", "search": "It's the lowest found in 16 tries with the learned potential OrbMol-v2, refined in PBE0-D3(BJ). Only the potential's own saddle, which lies close by, was followed downhill to both sides.", "check_against_measurements": "This reaction counts as unchecked, as the check had too few cases like it. A check on 9 measured activation energies (of β-hydride elimination from alkyls of B, Al and Ga, and of the decay of SiH4, Si2H6 and GeH4) missed its marks, as only 5 gave a saddle in PBE0. With ωB97M-V added for such saddles, 9 of the same cases give one, and ωB97M-V is off by a mean of 10 kJ/mol (6.3%), and most on Si2H6, whose saddle lies under its products. Its changes between like molecules are 83% off, and too few are clear for a verdict.", "from_the_separate_reactants_to_the_saddle_without_tunnelling": {"enthalpy_at_298_K_kJ_per_mol": {"ωB97M-V": 167.9, "PBE0-D3(BJ)": 164.4, "r²SCAN-D4": 152.7, "ωB97M(2)": 170.1, "CCSD(T)": 164.3}, "agreement": "The 5 values agree on its sign. They span 17 kJ/mol, or 10% of ωB97M-V's.", "its_parts_kJ_per_mol": {"ωB97M-V electronic energy": 184.8, "spin–orbit shift": 0.0, "PBE0-D3(BJ) zero-point energy": -16.2, "heating to 298 K": -0.6}, "PBE0-D3(BJ)_entropy_at_298_K_J_per_mol_K": 0, "ωB97M-V_Gibbs_energy_at_1_bar_kJ_per_mol": {"298 K": 168, "500 K": 168, "700 K": 167}, "D3(BJ)_dispersion's_part_of_PBE0's_value_kJ_per_mol": -1.0}, "saddle_in_PBE0-D3(BJ)": {"imaginary_wavenumber_cm⁻¹": 655, "breaking": [{"bond": "C–H", "length_Å": 1.622, "order": 0.42}, {"bond": "Zn–N", "length_Å": 2.068, "order": 0.15}], "forming": [{"bond": "Zn–H", "length_Å": 1.684, "order": 0.18}], "moving_hydrogen's_intrinsic_charge_e": -0.37, "centre's_intrinsic_charge_e": 1.3, "atoms_Å": "Zn 0.000 0.000 0.000; C -0.901 -1.049 -1.341; H -1.542 -1.795 -0.869; H -0.190 -1.552 -1.997; H -1.528 -0.397 -1.951; C 0.403 2.681 1.331; C 0.673 1.254 1.713; N -0.380 0.467 1.978; C -0.052 -0.716 2.752; H 1.267 3.138 0.849; H 0.166 3.235 2.243; H -0.464 2.755 0.672; H 1.435 0.808 0.352; H 1.605 1.106 2.272; H 0.383 -0.454 3.724; H -0.957 -1.296 2.933; H 0.674 -1.384 2.254"}}, "rates": {"method": "Transition-state theory for this one path, with no tunnelling or recrossing. It's capped where the step or its reverse would outrun the collisions of hard spheres 5 Å across. It's the forward rate alone, in the high-pressure limit, so a small molecule at a reactor's pressure can be far slower, and a surface far faster. The rates aren't checked against measurements, and an error of 10 kJ/mol changes one 8-fold at 300 °C. The methods share their entropies, whose error can be tenfold too, and isn't in the spread.", "200 °C": {"log10_of_the_rate_per_s": {"ωB97M-V": -5.5, "PBE0-D3(BJ)": -5.1, "r²SCAN-D4": -3.8, "ωB97M(2)": -5.7, "CCSD(T)": -5.1}, "spread_across_methods_in_powers_of_ten": 1.9, "in_ωB97M-V": {"set_by": "the saddle", "ΔH_kJ_per_mol": 168, "log10_of_the_prefactor_of_exp(−ΔH/RT)_per_s": 13.0}}, "300 °C": {"log10_of_the_rate_per_s": {"ωB97M-V": -2.2, "PBE0-D3(BJ)": -1.8, "r²SCAN-D4": -0.8, "ωB97M(2)": -2.4, "CCSD(T)": -1.8}, "spread_across_methods_in_powers_of_ten": 1.6, "in_ωB97M-V": {"set_by": "the saddle", "ΔH_kJ_per_mol": 168, "log10_of_the_prefactor_of_exp(−ΔH/RT)_per_s": 13.2}}, "400 °C": {"log10_of_the_rate_per_s": {"ωB97M-V": 0.2, "PBE0-D3(BJ)": 0.5, "r²SCAN-D4": 1.4, "ωB97M(2)": 0.0, "CCSD(T)": 0.5}, "spread_across_methods_in_powers_of_ten": 1.4, "in_ωB97M-V": {"set_by": "the saddle", "ΔH_kJ_per_mol": 168, "log10_of_the_prefactor_of_exp(−ΔH/RT)_per_s": 13.2}}}, "species": [{"species": "ZnMe(NEtMe)", "name": "(ethylmethylamido)(methyl)zinc", "formula": "C4H11NZn", "spin": "singlet", "starts_relaxed": {"by the learned potential": 32, "by DFT, until clearly higher": 1}, "in_PBE0-D3(BJ)": {"bonds_to_the_centre": [{"ligand": "Me", "count": 1, "distances_Å": {"Zn–C": 1.911}, "bond_order": 0.64, "relaxed_force_constant_N_per_m": 242, "ligand's_intrinsic_charge_e": -0.54}, {"ligand": "NEtMe", "count": 1, "distances_Å": {"Zn–N": 1.811}, "bond_order": 0.47, "relaxed_force_constant_N_per_m": 336, "ligand's_intrinsic_charge_e": -0.71}], "angles_degrees": {"C–Zn–N": [179]}, "centre's_charge_e": {"intrinsic": 1.25, "Bader": 0.92}, "dipole_moment_D": 0.24, "highest_filled_level_eV": -5.55, "orbital_gap_eV": 5.24, "zero_point_energy_kJ_per_mol": 380.4, "entropy_at_298_K_J_per_mol_K": 405, "strongest_harmonic_infrared_bands_[cm⁻¹,km/mol]": [[1219, 69], [1281, 76], [2937, 168], [2950, 193], [3088, 61]], "atoms_Å": "Zn 0.000 0.000 0.000; C -0.831 -0.445 -1.662; H -1.747 -1.018 -1.503; H -0.166 -1.036 -2.294; H -1.096 0.463 -2.208; C 1.103 2.687 0.802; C 1.291 1.687 1.923; N 0.778 0.389 1.588; C 0.947 -0.569 2.646; H 1.623 2.361 -0.105; H 1.499 3.666 1.073; H 0.042 2.814 0.565; H 2.364 1.626 2.172; H 0.798 2.072 2.832; H 0.431 -0.261 3.569; H 0.547 -1.546 2.364; H 2.007 -0.715 2.908"}}, {"species": "ZnHMe", "name": "hydrido(methyl)zinc", "formula": "CH4Zn", "spin": "singlet", "starts_relaxed": {"by the learned potential": 24, "by DFT, until clearly higher": 3}, "in_PBE0-D3(BJ)": {"bonds_to_the_centre": [{"ligand": "H", "count": 1, "distances_Å": {"Zn–H": 1.526}, "bond_order": 0.55, "relaxed_force_constant_N_per_m": 220, "ligand's_intrinsic_charge_e": -0.51}, {"ligand": "Me", "count": 1, "distances_Å": {"Zn–C": 1.926}, "bond_order": 0.51, "relaxed_force_constant_N_per_m": 231, "ligand's_intrinsic_charge_e": -0.58}], "angles_degrees": {"C–Zn–H": [180]}, "centre's_charge_e": {"intrinsic": 1.1, "Bader": 0.77}, "dipole_moment_D": 0.49, "highest_filled_level_eV": -7.56, "orbital_gap_eV": 7.21, "zero_point_energy_kJ_per_mol": 108.8, "entropy_at_298_K_J_per_mol_K": 253, "strongest_harmonic_infrared_bands_[cm⁻¹,km/mol]": [[438, 75], [574, 15], [706, 131], [1940, 223], [3123, 22]], "atoms_Å": "Zn 0.000 0.000 0.000; H -0.489 -0.570 1.329; C 0.618 0.719 -1.676; H -0.087 0.501 -2.482; H 1.585 0.294 -1.955; H 0.734 1.804 -1.620"}}, {"species": "MeN=CHMe", "name": "N-methylethanimine", "formula": "C3H7N", "smiles": "CC=NC", "spin": "singlet"}], "run_times": ["search over shapes, conformers and spins, with the learned potential OrbMol-v2, 3 runs (6 to 17 atoms): 21 to 44 s each on 4 vCPUs (AMD EPYC, Intel Xeon).", "PBE0-D3(BJ) relaxations and vibrations, in the DFT code (17 atoms): 120 s on 8 vCPUs (AMD EPYC).", "single points in four functionals, with PBE0's charges and bond orders, in the DFT code, 2 runs (17 atoms): 71 to 138 s each on 8 vCPUs (AMD EPYC).", "PBE0-D3(BJ) relaxations and vibrations, in the DFT code, 2 runs (6 to 11 atoms): 15 to 71 s each on 4 vCPUs (AMD EPYC).", "single points in four functionals, with PBE0's charges and bond orders, in the DFT code, 2 runs (6 to 11 atoms): 34 to 38 s each on 4 vCPUs (AMD EPYC).", "CCSD(T) in a triple-zeta basis, and MP2 in a quadruple-zeta one, in the DFT code, 2 runs (17 atoms): 223 to 273 s each on 16 vCPUs (AMD EPYC).", "CCSD(T) in a triple-zeta basis, and MP2 in a quadruple-zeta one, in the DFT code, 2 runs (6 to 11 atoms): 12 s each on 8 vCPUs (AMD EPYC).", "search for the saddle point, with the learned potential OrbMol-v2 (17 atoms): 285 s on 4 vCPUs (AMD EPYC).", "PBE0-D3(BJ) saddle search and vibrations, in the DFT code (17 atoms): 93 s on 8 vCPUs (AMD EPYC)."]}